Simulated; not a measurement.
{"formula": "CaBiO3", "space_group": "R3", "property": "band gap under pressure", "method": {"name": "r²SCAN, from cells of slightly less and more volume with the shape and atoms relaxed, at 0 K", "program": "dft", "known_error": "In our tests of r²SCAN on nine mostly stiff crystals without moments, the gap's dE/d ln V was on average 1.0 eV from the measured one and its dE/dP 7 meV per GPa, though a soft crystal's error per GPa can be many times that."}, "notes": ["The slopes leave out spin–orbit coupling, which can change them.", "The remaining notes are on the crystal's structure and ground state.", "The gap in r²SCAN is typically 20 to 30% too narrow, by our tests."], "caution": "The crystal's structure or ground state is in some doubt; see the notes after the results.", "values": {"gap_slope_with_pressure_meV_per_GPa": 28.2, "gap_slope_with_log_volume_eV": -2.81, "least_direct_gap_slope_with_log_volume_eV": -3.08, "hydrostatic_bulk_modulus_GPa": 99.6}, "structure": {"cell": {"a": 5.853, "c": 15.031}, "sites": [["Ca", "3a", 0, 0, 0], ["Ca", "3a", 0, 0, 0.2766], ["Bi", "3a", 0, 0, 0.4905], ["Bi", "3a", 0, 0, 0.78], ["O", "9b", 0.0572, 0.7138, 0.5566], ["O", "9b", 0.0695, 0.3779, 0.0656]], "relaxed_in": "r²SCAN", "starting_structure": "a calculated one from the Open Quantum Materials Database"}, "ground_state": {"method": "r²SCAN", "program": "dft", "energy_above_hull_meV_per_atom": 12, "band_gap_eV": 2.02, "band_gap_with_spin_orbit_eV": 2.01, "magnetic_order": "none"}, "notes_on_the_results": {"notes": ["With 2% less and more volume (steps of 0.02 in ln V), and the shape and atoms relaxed, the pressure changes by +2.08 and −1.91 GPa, which is a bulk modulus of 99.6 GPa. Each 1% of volume changes a by 0.21% and c by 0.57%.", "The r²SCAN gap changes by +58 meV when squeezed and by −54 meV when stretched, so dE/d ln V is −2.81 eV and dE/dP is 28.2 meV per GPa.", "The least direct gap changes by +64 meV when squeezed and by −59 meV when stretched, so its dE/d ln V is −3.08 eV and its dE/dP is 30.9 meV per GPa.", "The remaining notes are on the crystal's structure and ground state.", "Another structure of this formula, one from OQMD in space group R3 too but with its atoms arranged differently, lies 12 meV per atom below the crystal."]}, "run_times": {"this_property": ["r²SCAN relaxation in a fixed cell, 5 runs (10 atoms, 320 k-points): from 8 s (1 step) to 20 s (6 steps) on 16 vCPUs (AMD EPYC), summing to 72 s.", "r²SCAN single point with band energies, 3 runs (10 atoms, 4×4×4 k-mesh, bands at 44 k-points): 15 to 17 s each on 4 vCPUs (AMD EPYC), summing to 48 s.", "Together these used 22 vCPU-minutes."]}}